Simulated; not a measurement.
{"material": "Cd(0001) on ZrO₂(001) (tetragonal zirconia structure)", "family": "metal films on oxides and halides", "design": {"metal": "Cd(0001)", "substrate": "t-ZrO2(001)"}, "interface": "Cd(0001) on ZrO₂(001) (tetragonal zirconia structure)", "metal_structure": "hcp", "model": "A clean film on a clean face, at 0 K. It is strained to a common cell with at least six of its atoms to a layer, and never to a smaller one or a multiple of that, even where the two lattices match, so it usually meets the face at many different sites. The work of adhesion is the work to part them, or twice the metal's surface energy if that is less. The contact angle follows from it by the Young–Dupré equation.", "method": "r²SCAN+rVV10 with PAW at 450 eV, in the DFT code. The learned potential PET-MAD searched for the face's reconstruction and the film's placing, and DFT relaxed the lowest that it found, with the ceramic's lower half held and the film's outer layers rigid. There is no dipole correction. Each material's crystal and surface energy, and an insulator's band edges, were calculated once beforehand, and aren't among this design's timed runs.", "check_against_measurements": {"summary": "The work of adhesion was compared with published wetting, mostly read at second hand (Harding 1970, Ogino 1973, Li 1992, Gladkikh 2015, and others). Nearly all is of liquid drops, whose works were divided by 0.78, the median ratio of the liquids' measured tensions to the calculated surface energies. On 46 pairs, changes were 0.73 J/m² off, against 0.84 for predicting none, but changes of substrate alone were no better than predicting none, and Fe, Co and Ni on silica came out about 1 J/m² too low. So the least change is supported only for a change of metal. A single contact angle, fitted to all pairs, does better, at 0.60. Pairs that reacted in the laboratory were left out, though some are allowed here, such as Ti on MgO. The angle was not scored, and the height and the barrier are unchecked. Three pairs that were found later, on Y₂O₃ and BaTiO₃, were missed by 0.4 to 0.6 J/m², and leave those figures nearly as they are. Only 16 of the listed crystals were compared, so the rest are unchecked, as are films of Sb, Bi and compounds.", "properties": {"work of adhesion": {"bar": "missed, with an error in a change of 0.73 J/m² where at most 0.45 was allowed, and 73% of signs right where 80% were needed", "least_change_taken_as_resolved": "0.8 J/m²"}}, "failed": {"a work of adhesion's change between two substrates": "an error in a change of 0.68 J/m², against a bar of 0.45 and 0.60 for predicting no change"}}, "known_limit": "The work to part is the strained film's, while the metal's surface energy is the unstrained one. The contact angle, the cap on the work of adhesion and any interface energy therefore mix the two, and may be biased where the strain changes the film's area by over 5%, as it does in this cell. The size of that bias wasn't calculated.", "warnings": ["A barrier below about 1 eV may be no barrier at all, since r²SCAN's Fermi level stops near its own conduction edge, which lies up to 0.8 eV below HSE06's."], "work_of_adhesion_J_per_m2": 0.53, "work_to_part_J_per_m2": 0.53, "work_to_part_before_sides_relax_J_per_m2": 0.59, "work_to_part_by_PET_MAD_J_per_m2": 0.42, "given_back_as_sides_relax_J_per_m2": {"film": 0.05, "ceramic": 0.01}, "contact_angle_degrees": 81, "metal_surface_energy_J_per_m2": 0.46, "ceramic_surface_energy_mean_of_both_faces_J_per_m2": 1.67, "first_layer_above_highest_ceramic_atom_angstrom": 2.68, "first_layer_to_nearest_ceramic_atom": {"Cd–O": {"least_angstrom": 2.44, "mean_angstrom": 3.04, "film_atoms": 9, "film_atoms_near_the_least": 4, "near_means_within_angstrom": 0.35}, "Cd–Zr": {"least_angstrom": 3.63, "mean_angstrom": 3.92, "film_atoms": 9, "film_atoms_near_the_least": 5, "near_means_within_angstrom": 0.35}}, "in_the_top_angstrom_of_a_cell_of_the_bare_face": "1 O and 1 Zr", "area_angstrom2": 64.6, "film_principal_strains": [-0.0117, -0.049], "angle_as_laid_between_film_shortest_in_plane_bond_and_face_shortest_repeat_degrees": 15.9, "k_mesh": [5, 2, 1], "electron_barrier_with_HSE06_edges_eV": 0.74, "ceramic_HSE06_gap_on_its_mesh_eV": 5.71, "barrier_range_over_the_middle_atoms_eV": 0.19, "barrier_definition": "The bulk's HSE06 conduction edge, lined up on the electrostatic potential at the slab's middle atoms, less the slab's r²SCAN+rVV10 Fermi level. The range is the span of those atoms' line-ups. That span is between single sites of a thin, relaxed slab, and isn't the mean's error. In 173 test designs the innermost atoms alone moved the mean by at most about 0.25 eV.", "bulk_HSE06_and_r2SCAN_edges_seconds_on_16_CPUs": 43, "structure_relaxed_by_PET_MAD": {"cell_angstrom": [[3.593, 3.593, 0.0], [-7.187, 10.78, 0.0], [0.0, 0.0, 32.587]], "elements": ["O", "O", "O", "O", "O", "Zr", "Zr", "Zr", "Zr", "Zr", "O", "O", "O", "O", "O", "O", "O", "O", "O", "O", "Zr", "Zr", "Zr", "Zr", "Zr", "O", "O", "O", "O", "O", "O", "O", "O", "O", "O", "Zr", "Zr", "Zr", "Zr", "Zr", "O", "O", "O", "O", "O", "O", "O", "O", "O", "O", "Zr", "Zr", "Zr", "Zr", "Zr", "O", "O", "O", "O", "O", "Cd", "Cd", "Cd", "Cd", "Cd", "Cd", "Cd", "Cd", "Cd", "Cd", "Cd", "Cd", "Cd", "Cd", "Cd", "Cd", "Cd", "Cd", "Cd", "Cd", "Cd", "Cd", "Cd", "Cd", "Cd", "Cd", "Cd", "Cd", "Cd", "Cd", "Cd", "Cd", "Cd", "Cd", "Cd", "Cd"], "positions_angstrom": [[-1.832, 7.185, 5.5], [-1.832, 10.779, 5.5], [-5.426, 10.779, 5.5], [1.761, 3.592, 5.5], [-1.832, 3.592, 5.5], [-3.631, 7.185, 6.444], [-3.631, 10.779, 6.444], [3.556, 3.592, 6.444], [-0.037, 3.592, 6.444], [-0.037, 7.185, 6.444], [-3.624, 8.982, 7.387], [-3.624, 12.576, 7.387], [-0.031, 1.795, 7.387], [-0.031, 5.389, 7.387], [-0.031, 8.982, 7.387], [-1.818, 7.186, 8.101], [-1.818, 10.779, 8.101], [-5.412, 10.779, 8.101], [1.775, 3.592, 8.101], [-1.818, 3.592, 8.101], [-1.796, 8.983, 9.085], [-5.389, 8.983, 9.085], [-5.389, 12.576, 9.085], [1.798, 5.389, 9.085], [-1.796, 5.389, 9.085], [-3.594, 8.984, 10.118], [-3.594, 12.577, 10.118], [-0.0, 1.797, 10.118], [-0.0, 5.39, 10.118], [-3.594, 5.39, 10.118], [-1.808, 7.186, 10.768], [-1.808, 10.777, 10.766], [-5.402, 10.779, 10.776], [1.785, 3.588, 10.772], [-1.806, 3.594, 10.763], [-3.593, 7.174, 11.71], [-3.59, 10.758, 11.713], [-3.595, 14.351, 11.716], [-0.001, 3.572, 11.713], [0.003, 7.169, 11.707], [-3.815, 8.966, 12.724], [-3.783, 12.554, 12.741], [-0.22, 1.776, 12.728], [-0.165, 5.374, 12.728], [-0.196, 8.97, 12.733], [-2.013, 7.17, 13.485], [-2.023, 10.752, 13.489], [-5.631, 10.77, 13.51], [1.576, 3.557, 13.497], [-2.012, 3.59, 13.475], [-1.881, 8.962, 14.376], [-5.514, 8.96, 14.363], [1.686, 1.777, 14.397], [1.674, 5.376, 14.338], [-1.94, 5.376, 14.374], [-3.723, 8.965, 15.35], [-3.72, 12.534, 15.375], [-0.153, 1.815, 15.363], [-0.134, 5.372, 15.347], [-0.128, 8.971, 15.364], [-4.195, 16.611, 17.787], [-5.142, 13.938, 18.603], [-2.241, 14.635, 18.562], [-6.205, 18.618, 18.437], [-7.086, 15.913, 17.746], [-8.31, 20.692, 18.445], [-5.481, 21.476, 18.518], [-10.327, 22.713, 17.914], [-7.46, 23.44, 17.745], [-4.552, 18.194, 21.26], [-5.36, 15.417, 21.38], [-2.562, 16.206, 21.429], [-6.556, 20.196, 21.3], [-7.353, 17.394, 21.25], [-8.555, 22.197, 21.326], [-5.76, 22.994, 21.454], [-3.36, 13.401, 21.25], [-7.744, 24.979, 21.237], [-4.132, 16.633, 24.301], [-4.931, 13.838, 24.301], [-2.136, 14.637, 24.301], [-6.129, 18.63, 24.301], [-6.928, 15.835, 24.301], [-8.125, 20.626, 24.301], [-5.33, 21.425, 24.301], [-10.122, 22.623, 24.301], [-7.327, 23.421, 24.301], [-4.532, 18.23, 27.087], [-5.33, 15.436, 27.087], [-2.535, 16.234, 27.087], [-6.528, 20.227, 27.087], [-7.327, 17.432, 27.087], [-8.525, 22.223, 27.087], [-5.73, 23.022, 27.087], [-3.334, 13.439, 27.087], [-7.726, 25.018, 27.087]]}, "structure_relaxed_by_DFT": {"cell_angstrom": [[3.593, 3.593, 0.0], [-7.187, 10.78, 0.0], [0.0, 0.0, 32.587]], "elements": ["O", "O", "O", "O", "O", "Zr", "Zr", "Zr", "Zr", "Zr", "O", "O", "O", "O", "O", "O", "O", "O", "O", "O", "Zr", "Zr", "Zr", "Zr", "Zr", "O", "O", "O", "O", "O", "O", "O", "O", "O", "O", "Zr", "Zr", "Zr", "Zr", "Zr", "O", "O", "O", "O", "O", "O", "O", "O", "O", "O", "Zr", "Zr", "Zr", "Zr", "Zr", "O", "O", "O", "O", "O", "Cd", "Cd", "Cd", "Cd", "Cd", "Cd", "Cd", "Cd", "Cd", "Cd", "Cd", "Cd", "Cd", "Cd", "Cd", "Cd", "Cd", "Cd", "Cd", "Cd", "Cd", "Cd", "Cd", "Cd", "Cd", "Cd", "Cd", "Cd", "Cd", "Cd", "Cd", "Cd", "Cd", "Cd", "Cd", "Cd"], "positions_angstrom": [[-1.832, 7.185, 5.5], [-1.832, 10.779, 5.5], [-5.426, 10.779, 5.5], [1.761, 3.592, 5.5], [-1.832, 3.592, 5.5], [-3.631, 7.185, 6.444], [-3.631, 10.779, 6.444], [3.556, 3.592, 6.444], [-0.037, 3.592, 6.444], [-0.037, 7.185, 6.444], [-3.624, 8.982, 7.387], [-3.624, 12.576, 7.387], [-0.031, 1.795, 7.387], [-0.031, 5.389, 7.387], [-0.031, 8.982, 7.387], [-1.818, 7.186, 8.101], [-1.818, 10.779, 8.101], [-5.412, 10.779, 8.101], [1.775, 3.592, 8.101], [-1.818, 3.592, 8.101], [-1.796, 8.983, 9.085], [-5.389, 8.983, 9.085], [-5.389, 12.576, 9.085], [1.798, 5.389, 9.085], [-1.796, 5.389, 9.085], [-3.594, 8.984, 10.118], [-3.594, 12.577, 10.118], [0.0, 1.797, 10.118], [0.0, 5.39, 10.118], [-3.594, 5.39, 10.118], [-1.797, 7.184, 10.733], [-1.798, 10.778, 10.73], [-5.392, 10.778, 10.737], [1.797, 3.59, 10.736], [-1.798, 3.592, 10.732], [-3.594, 7.177, 11.73], [-3.591, 10.765, 11.732], [-3.593, 14.36, 11.738], [0.0, 3.579, 11.731], [0.001, 7.168, 11.732], [-3.608, 8.972, 12.702], [-3.606, 12.561, 12.715], [-0.013, 1.786, 12.71], [0.005, 5.374, 12.706], [-0.016, 8.97, 12.712], [-1.818, 7.167, 13.428], [-1.816, 10.765, 13.421], [-5.423, 10.764, 13.438], [1.786, 3.575, 13.437], [-1.825, 3.582, 13.423], [-1.804, 8.969, 14.361], [-5.428, 8.96, 14.367], [1.772, 1.779, 14.376], [1.762, 5.378, 14.36], [-1.856, 5.371, 14.372], [-3.614, 8.961, 15.291], [-3.624, 12.524, 15.323], [-0.03, 1.799, 15.312], [-0.043, 5.359, 15.298], [-0.034, 8.966, 15.325], [-4.142, 16.622, 17.724], [-5.019, 13.892, 18.302], [-2.173, 14.627, 18.281], [-6.161, 18.624, 18.134], [-6.994, 15.871, 17.715], [-8.187, 20.651, 18.068], [-5.392, 21.444, 18.303], [-10.218, 22.67, 17.79], [-7.371, 23.431, 17.719], [-4.546, 18.236, 20.95], [-5.357, 15.454, 21.03], [-2.568, 16.241, 20.983], [-6.556, 20.23, 20.981], [-7.34, 17.43, 20.919], [-8.549, 22.234, 20.985], [-5.758, 23.036, 20.99], [-3.354, 13.433, 20.949], [-7.736, 25.018, 20.938], [-4.171, 16.673, 23.783], [-4.97, 13.878, 23.783], [-2.175, 14.676, 23.783], [-6.167, 18.669, 23.783], [-6.966, 15.874, 23.783], [-8.164, 20.666, 23.783], [-5.369, 21.464, 23.783], [-10.16, 22.662, 23.783], [-7.365, 23.46, 23.783], [-4.57, 18.27, 26.569], [-5.369, 15.475, 26.569], [-2.574, 16.273, 26.569], [-6.567, 20.266, 26.569], [-7.365, 17.471, 26.569], [-8.563, 22.263, 26.569], [-5.768, 23.061, 26.569], [-3.372, 13.479, 26.569], [-7.764, 25.058, 26.569]]}, "run_times": ["search of a film's placings with PET-MAD (96 atoms): 77 s on 16 vCPUs (AMD EPYC).", "r²SCAN+rVV10 relaxation of a slab, 5 runs (36 to 96 atoms): 49 to 347 s each on 16 vCPUs (AMD EPYC, Intel Xeon).", "r²SCAN+rVV10 levels of a slab (96 atoms): 86 s on 16 vCPUs (AMD EPYC)."]}